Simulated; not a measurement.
{"property": "binding energies and charge levels of a defect pair", "host": "anatase TiO₂", "formula": "TiO2", "space_group": "I4_1/amd", "defect": "Al on a site of Ti next to Y on a site of Ti", "symbol": "Al_Ti–Y_Ti", "method": "The defects' values and the gaps are calculated by DFT, and not measured. The main ones are the hybrid HSE06's, with r²SCAN's beside them where those were obtained. The program is the DFT code, a plane-wave PAW code, at 420 eV, with one mean-value k-point in each supercell. In every functional the cell is held at r²SCAN's lattice, and the host's sites and the distances between them are r²SCAN's. At each charge r²SCAN relaxed many starts in the small cell (sites, bonds made or broken, spins and random moves), and the best of those in the main cell. HSE06 then relaxed the best few at the charges that might be stable, with further starts where a carrier might settle on one atom. Charged cells have Kumagai and Oba's correction (Phys. Rev. B 89, 195205), by our own code, with the static permittivity. Band edges are the perfect crystal's in the same functional, a hybrid's from a coarse mesh plus r²SCAN's change to a fine one, and they aren't shifted to the measured gap. As a check of the size, r²SCAN's lowest structures were relaxed again in the large cell. There is no spin–orbit coupling, dispersion term or vibrational energy. Each run's spin is collinear and fixed. Open shells with no net spin were tried only on dangling bonds in a covalent crystal, or where some moments had turned over by themselves. Holes on separate anions were mostly tried only with parallel spins, so their net spin is undecided.", "known_error": "Against 60 measured levels of pairs, most of them in Si and none a deep one in an oxide, this method's HSE06 missed by 0.09 eV on average and by at most 0.42, so close levels or spins may be in the wrong order, and 14 of the 60 came out metastable or at or beyond a band's edge. Against 18 measured binding energies HSE06 missed by 0.21 eV on average and by at most 0.74, nearly always binding too strongly. Other functionals' values weren't checked against measurements. Levels in wide-gap oxides and nitrides are probably less sure, since they move with the share of exact exchange. The large cell moved about 95% of r²SCAN's levels and bindings by 0.09 eV or less, though it tends to move a layered host's further. Searching 61 defects again, with three times the random moves, found a lower state in HSE06 for 5 of them, by 0.2 to 0.5 eV, and at 7 of 183 stable charges.", "definitions": "The two parts are nearest neighbours of their kinds of site, and an interstitial lies beside its partner or on an atom beside it. A binding energy is the separate parts' energy less the pair's, so it's positive where they attract. At a fixed charge the parts share it in the cheapest way that their counted states allow, which may leave a hole (h⁺) or an electron (e⁻) to the crystal. At a given Fermi level each has its own stable charge, and electrons come and go at that level. A neutral defect is the lowest of its neutral state and its charged ones with their carriers given to the crystal, at the band's edge or self-trapped. Each charge has the lowest sites, shape and spin that were found for it, so a level may join states on unlike sites. Levels are thermodynamic. Stable charges, structures and unlabelled values are HSE06's. A level at or just beyond an edge is of a localised state, and may lie inside the real gap, above all where HSE06's is too narrow. Another functional's values are for the same charges, from its own valence band, and may lie outside its own gap. They're left out where no such state was obtained in it, or its lowest isn't counted. A state isn't counted if a carrier has over 30% of its weight spread on the far half of the atoms, so shallow, hydrogen-like levels are missing, and such a donor or acceptor shows as charged across the gap. Nor is one in which the host breaks down at an extreme charge, by joining its anions with more holes than the parts bring or by further atoms leaving their sites, though most that have a milder charge's shape do count, as do most pairs with v_O at +2. Such states weren't searched in full. A state's energy is its cell's less the perfect cell's, with its electrons exchanged at the valence band's top and no reservoir for its atoms. Its nearest atoms are in Å from its middle. An atom's moment is the spin in its share of the cell, which can be a neighbour's dangling bond's. A small v is a vacancy.", "notes_with_values_in_HSE06_unless_they_name_another_method": ["Some of these results are doubtful; see the notes after them."], "band_gap_eV": {"HSE06": 3.65, "r2SCAN": 2.53}, "binding_energies": {"at_fixed_charge": [{"reaction": "Al_Ti(0) + Y_Ti(+1) → Al_Ti–Y_Ti(+1)", "doubt": "Undecided, since in HSE06 it would move by -0.6 eV with the rearranged states that aren't counted.", "binding_eV": {"HSE06": 0.85, "r2SCAN": 0.56, "r2SCAN_in_the_large_cell": 0.53}}, {"reaction": "Al_Ti(-1) + Y_Ti(+1) → Al_Ti–Y_Ti(0)", "doubt": "Undecided, since in HSE06 it would move by -0.5 eV with the rearranged states that aren't counted.", "binding_eV": {"HSE06": 0.76, "r2SCAN": 0.52, "r2SCAN_in_the_large_cell": 0.51}}, {"reaction": "Al_Ti(-1) + Y_Ti(-1) → Al_Ti–Y_Ti(-2)", "binding_eV": {"HSE06": 0.03, "r2SCAN": 0.02, "r2SCAN_in_the_large_cell": 0.01}}], "by_fermi_level_in_HSE06": [{"fermi_level": "the host's own trapped hole's", "reaction": "Al_Ti(+1) + Y_Ti(+1) + e⁻ → Al_Ti–Y_Ti(+1)", "doubt": "Undecided, since in HSE06 it would move by -1.1 eV with the rearranged states that aren't counted.", "binding_eV": {"HSE06": 0.75}}, {"fermi_level": "mid-gap", "reaction": "Al_Ti(-1) + Y_Ti(-1) → Al_Ti–Y_Ti(-2)", "binding_eV": {"HSE06": 0.03}}, {"fermi_level": "the conduction band's bottom", "reaction": "Al_Ti(-1) + Y_Ti(-1) → Al_Ti–Y_Ti(-2)", "binding_eV": {"HSE06": 0.03}}], "between_neutral_defects_in_HSE06": {"binding_eV": {"HSE06": 0.87}, "with_their_carriers_in_the_crystal": []}}, "stable_charges_in_HSE06": [1, 0, -2], "charge_transition_levels": [{"transition": "(+1/0)", "above_valence_band_eV": {"HSE06": 0.84, "r2SCAN": 0.14, "r2SCAN_in_the_large_cell": 0.13}, "below_conduction_band_in_HSE06_eV": 2.81}, {"transition": "(0/-2)", "above_valence_band_eV": {"HSE06": 1.26, "r2SCAN": 0.47, "r2SCAN_in_the_large_cell": 0.47}, "below_conduction_band_in_HSE06_eV": 2.38}], "levels_of_metastable_charges_between": [{"transition": "(0/-1)", "above_valence_band_eV": {"HSE06": 1.41, "r2SCAN": 0.51}, "below_conduction_band_in_HSE06_eV": 2.24}, {"transition": "(-1/-2)", "above_valence_band_eV": {"HSE06": 1.12, "r2SCAN": 0.43}, "below_conduction_band_in_HSE06_eV": 2.53}], "parts_alone": {"Al_Ti": {"stable_charges_in_HSE06": [1, 0, -1], "charge_transition_levels": [{"transition": "(+1/0)", "above_valence_band_eV": {"HSE06": 0.61, "r2SCAN": -0.02, "r2SCAN_in_the_large_cell": -0.02}, "below_conduction_band_in_HSE06_eV": 3.04}, {"transition": "(0/-1)", "above_valence_band_eV": {"HSE06": 0.74, "r2SCAN": 0.1, "r2SCAN_in_the_large_cell": 0.11}, "below_conduction_band_in_HSE06_eV": 2.9}]}, "Y_Ti": {"stable_charges_in_HSE06": [1, 0, -1], "charge_transition_levels": [{"transition": "(+1/0)", "above_valence_band_eV": {"HSE06": 0.85, "r2SCAN": 0.18, "r2SCAN_in_the_large_cell": 0.17}, "below_conduction_band_in_HSE06_eV": 2.79}, {"transition": "(0/-1)", "above_valence_band_eV": {"HSE06": 0.94, "r2SCAN": 0.26, "r2SCAN_in_the_large_cell": 0.27}, "below_conduction_band_in_HSE06_eV": 2.7}]}}, "states": [{"method": "HSE06", "charge": 1, "stable_for_fermi_levels_eV": [0.0, 0.84], "net_spin_μB": 1, "structure": "One Al lies 0.30 Å from a 6-fold site of Ti, with 6 O at 1.81 to 1.95 Å. One Y lies on a 6-fold site of Ti, with 6 O at 2.14 to 2.37 Å. Those two atoms are 3.94 Å apart. Of the host's other atoms, these have drawn together: O–O from 2.46 to 1.46 Å. Of the host's other atoms, these have drawn apart: O–Ti from 1.93 to 2.68 Å. Its largest moments, in μB, are 0.89 on O.", "energy_eV": {"HSE06": 613.125}, "of_which_Kumagai_Oba_correction_eV": 0.026, "nearest_atoms": ["Al 1.97 0.00 -0.11", "Y -1.97 0.00 0.11", "O 3.65 0.00 0.57", "O 1.76 0.00 -1.92", "O 1.79 -1.86 -0.36", "O 1.79 1.86 -0.37", "O 1.28 0.00 1.71", "O 0.20 0.00 0.73", "O -2.01 -2.04 -0.51", "O -2.03 2.05 -0.51", "O -4.05 -0.01 0.59", "O -2.09 0.00 2.28", "O -2.06 0.00 -2.26"], "next_state_found": {"method": "HSE06", "higher_by_eV": {"HSE06": 0.67}, "net_spin_μB": 3, "structure": "One Al lies on a 6-fold site of Ti, with 6 O at 1.87 to 1.94 Å. One Y lies on a 6-fold site of Ti, with 6 O at 2.14 to 2.34 Å. Those two atoms are 3.16 Å apart. Its largest moments, in μB, are 0.90 on O, 0.88 on O and 0.87 on O."}}, {"method": "HSE06", "charge": 0, "stable_for_fermi_levels_eV": [0.84, 1.26], "net_spin_μB": 0, "structure": "One Al lies on a 6-fold site of Ti, with 6 O at 1.81 to 1.97 Å. One Y lies on a 6-fold site of Ti, with 6 O at 2.12 to 2.27 Å. Those two atoms are 3.92 Å apart. Of the host's other atoms, these have drawn together: O–O from 2.46 to 1.46 Å. Of the host's other atoms, these have drawn apart: O–Ti from 1.93 to 2.63 Å.", "energy_eV": {"HSE06": 613.965}, "of_which_Kumagai_Oba_correction_eV": 0, "nearest_atoms": ["Al 1.96 0.00 -0.12", "Y -1.96 0.00 0.12", "O 3.64 0.00 0.54", "O 1.74 0.00 -1.94", "O 1.79 -1.86 -0.37", "O 1.79 1.86 -0.39", "O 0.23 0.00 0.75", "O 1.31 0.01 1.74", "O -2.01 -2.03 -0.49", "O -2.01 2.03 -0.50", "O -4.05 -0.01 0.60", "O -2.09 0.00 2.31", "O -2.05 0.00 -2.13"], "next_state_found": {"method": "HSE06", "higher_by_eV": {"HSE06": 0.09}, "net_spin_μB": 0, "structure": "One Y lies on a 6-fold site of Ti, with 7 O at 2.13 to 2.36 Å. One Al lies on a 6-fold site of Ti, with 5 O at 1.80 to 1.91 Å. One O lies 0.74 Å from a 3-fold site of O, with 1 O at 1.43 Å, 2 Ti at 2.07 Å and 1 Y at 2.36 Å. A 3-fold site of O is empty, 4.04 Å from the Y, 2.13 Å from the Al and 5.95 Å from the O."}}, {"method": "HSE06", "charge": -1, "stable_for_fermi_levels_eV": null, "net_spin_μB": 1, "structure": "One Al lies on a 6-fold site of Ti, with 6 O at 1.86 to 2.03 Å. One Y lies on a 6-fold site of Ti, with 6 O at 2.12 to 2.34 Å. Those two atoms are 3.19 Å apart. Its largest moments, in μB, are 0.90 on O.", "energy_eV": {"HSE06": 615.375}, "of_which_Kumagai_Oba_correction_eV": 0.022}, {"method": "HSE06", "charge": -2, "stable_for_fermi_levels_eV": [1.26, 3.65], "net_spin_μB": 0, "structure": "One Al lies on a 6-fold site of Ti, with 6 O at 1.86 to 1.96 Å. One Y lies on a 6-fold site of Ti, with 6 O at 2.11 to 2.25 Å. Those two atoms are 3.11 Å apart.", "energy_eV": {"HSE06": 616.493}, "of_which_Kumagai_Oba_correction_eV": 0.116, "nearest_atoms": ["Al 0.00 0.95 1.23", "Y 0.00 -0.95 -1.23", "O -0.01 1.07 -0.62", "O 0.00 0.93 3.12", "O -1.88 0.91 1.55", "O 1.88 0.91 1.55", "O 0.00 2.84 0.88", "O 0.00 -1.00 1.01", "O -2.05 -1.01 -1.83", "O 2.05 -1.00 -1.83", "O 0.00 -3.03 -0.68", "O 0.00 -0.99 -3.48"], "next_state_found": {"method": "HSE06", "higher_by_eV": {"HSE06": 0.17}, "net_spin_μB": 0, "structure": "One Y lies on a 6-fold site of Ti, with 6 O at 2.12 to 2.23 Å. One Al lies on a 6-fold site of Ti, with 6 O at 1.83 to 2.00 Å. Those two atoms are 3.80 Å apart."}}], "search": {"charges_tried": [-4, -3, -2, -1, 0, 1, 2, 3, 4], "r2SCAN_relaxations_in_the_small_cell": 349, "r2SCAN_relaxations_in_the_main_cell": 37, "HSE06_relaxations": 39}, "host_crystal": {"lattice": "relaxed in r²SCAN", "primitive_cell_Å": ["-3.7778 0.0000 0.0000", "0.0000 -3.7778 0.0000", "1.8889 1.8889 4.7916"], "atoms_Å": ["Ti 0.0000 -0.9445 1.1979", "Ti -1.8889 -0.9445 3.5937", "O 0.0000 -2.8334 0.7885", "O -1.8889 0.9445 4.0031", "O 0.0000 -0.9445 3.1843", "O -1.8889 -0.9445 1.6073"], "static_permittivity_in_r2SCAN_xx_yy_zz": [57.0, 57.0, 27.0], "supercells": {"small": {"atoms": 72, "nearest_image_Å": 9.6}, "main": {"atoms": 162, "nearest_image_Å": 12.8, "matrix": [[2, -1, 2], [1, -2, -2], [4, 1, 1]], "k_point": [0.23, -0.23, -0.208]}, "large": {"atoms": 324, "nearest_image_Å": 16.5}}}, "notes_on_the_results": {"notes_with_values_in_HSE06_unless_they_name_another_method": ["Al_Ti–Y_Ti(+1) has more bonds between the host's anions than at -2, so its further holes may be held by the rearranged host as much as by the defect.", "Al_Ti–Y_Ti(+1) has a state in which atoms of the host have joined or left their sites to take the further holes, which isn't counted. It would lie under the less positive charges for a Fermi level below 1.26 eV. The state that is given lies 0.42 eV above it.", "The search of Al_Ti–Y_Ti(+1) was cut short, or few of its relaxations ended as this defect, so a lower state may be missing.", "Al_Ti–Y_Ti(+2) has a state in which atoms of the host have joined or left their sites to take the further holes, which isn't counted. It would lie under the less positive charges for a Fermi level below 1.01 eV.", "Al_Ti–Y_Ti(+3) has a state in which atoms of the host have joined or left their sites to take the further holes, which isn't counted. It would lie under the less positive charges for a Fermi level below 0.83 eV.", "Al_Ti–Y_Ti(+4) has a state in which atoms of the host have joined or left their sites to take the further holes, which isn't counted. It would lie under the less positive charges for a Fermi level below 1.00 eV.", "Al_Ti(+1) has a state in which atoms of the host have joined or left their sites to take the further holes, which isn't counted. It would lie under the less positive charges for a Fermi level below 1.10 eV. The state that is given lies 0.86 eV above it.", "Al_Ti(+2) has a state in which atoms of the host have joined or left their sites to take the further holes, which isn't counted. It would lie under the less positive charges for a Fermi level below 1.19 eV.", "Y_Ti(+1) has a state in which atoms of the host have joined or left their sites to take the further holes, which isn't counted. It would lie under the less positive charges for a Fermi level below 1.15 eV. The state that is given lies 0.50 eV above it.", "Y_Ti(+2) has a state in which atoms of the host have joined or left their sites to take the further holes, which isn't counted. It would lie under the less positive charges for a Fermi level below 1.11 eV.", "In HSE06 the host traps a hole by itself, 0.51 eV from the band's edge, so a further one that a defect holds no more than 0.05 eV deeper isn't counted."]}, "run_times": ["search of many r²SCAN relaxations, four at a time, in the small cell, 11 runs (72 atoms): 318 to 1,719 s each on 16 vCPUs (AMD EPYC).", "r²SCAN relaxation, in the main cell, 38 runs: 55 to 471 s each on 8 vCPUs (AMD EPYC, Intel Xeon).", "HSE06 band edges, in the primitive cell (6 atoms): 9 s on 32 vCPUs (AMD EPYC).", "r²SCAN band edges, in the primitive cell, 2 runs (6 atoms): 6 to 23 s each on 32 vCPUs (AMD EPYC).", "HSE06 relaxation, in the main cell, 40 runs: 6 to 30 s each on one H100.", "r²SCAN relaxation, in the large cell, 5 runs: 5 to 23 s each on one H100."]}